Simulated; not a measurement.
{"material": "amorphous SiO₂/largely crystalline HfO₂ with an oxide layer of 75% Ti and 25% Ga", "family": "dipole layers between amorphous silica and largely crystalline hafnia", "design": {"dopant": "Ga", "codopant": "Ti", "share": 75}, "added_cations_1e14_per_cm2": {"Ga": 1.81, "Ti": 5.44}, "method": "Learned potentials made this structure. NEP89 quenched the two films, and PET-MAD relaxed them, and then, with every mass set to 25 u, melted the middle of the stack at 5000 K, held it at 3200 K for 4.5 ps, cooled it to 1400 K in 9 ps and then to 100 K, and relaxed it. r²SCAN at 500 eV (PAW, Γ point, dipole correction) then relaxed it for up to 12 steps, towards 0.12 eV/Å. Atoms tagged 0 stayed where the potentials put them, and those tagged 2 moved as one body. The undoped stacks' and crystalline oxides' values were calculated beforehand in the DFT code, with the same PAW files. A threshold shift is the vacuum step of a blank, which is the same stack with a layer of HfO₂, less this stack's.", "check_against_measurements": "This method missed its check: for six elements, differences between mean shifts were 0.32 V off, where 0.25 was allowed and predicting no change gives 0.44. That supports a large change's direction, and not its size. The other quantities are unchecked. No measured shift was compared for Ga. Measured with Ti alone, in other stacks: about +0.25 V for 1 nm of its oxide (Maeng et al., Applied Physics Letters 96, 082905, 2010).", "limits": "There is no silicon channel, gate metal or fixed charge, and the layer was put at the interface by hand. The potentials have no explicit long-range electrostatics. PET-MAD's energies favour large dipoles more than r²SCAN's do, so it probably exaggerates differences between layers. The slab's free faces can set its gap. The melt's height is fixed by an assumed volume for each oxide, which the added thickness mostly repeats.", "note": "This is one small glass. Its step scatters from glass to glass by 0.6 to 1.2 V, depending on the layer, so only the mean of many is a prediction. A state's shares are as the DFT code divides it among the atoms, and another division would give other shares.", "zero_of_the_shifts": "The blank only adds HfO₂ to HfO₂, which should shift nothing, yet its vacuum step lies 0.26 ± 0.05 V from that of the stack with no layer, for an unknown cause. So the zero of these shifts is unsure by about that much, and those from the blank were mostly more negative than the measured ones.", "threshold_shift_of_all_cells_V": {"mean": 0.003, "standard_error": 0.065, "cells": 126, "mean_from_the_stack_with_no_layer": 0.259}, "r2SCAN": {"vacuum_step_hafnia_less_silica_eV": -2.521, "slab_gap_eV": 2.801, "highest_filled_state_shares": {"Si": 0.01, "O": 0.95, "Hf": 0.02, "Ti": 0.01, "Ga": 0.01}, "lowest_empty_state_shares": {"Si": 0.0, "O": 0.21, "Hf": 0.06, "Ti": 0.73, "Ga": 0.0}, "threshold_shift_V": 0.743, "largest_force_left_eV_per_angstrom": 0.077, "dopants": {"Ga": {"effective_coordination_number": 4.28, "oxygen_bond_angstrom": 1.873, "share_of_its_oxygens_on_Si": 0.56, "share_of_its_oxygens_on_Hf": 0.56}, "Ti": {"effective_coordination_number": 4.72, "oxygen_bond_angstrom": 1.906, "share_of_its_oxygens_on_Si": 0.24, "share_of_its_oxygens_on_Hf": 0.83}}, "Si_O_Si_bridges": 42, "oxygens_on_one_Si": 12, "O_O_bonds": 0}, "structure_from_the_learned_potentials": {"cell_angstrom": [10.5, 10.5, 29.0], "elements": "Si O O Si O O O O O O O O O O Si O O O O Si O Si O Si O O O Si O O Si O Si Si O O O O O Si O O Si Si Si Si Si O O O O O O Si Si O O O Si Si Si Si O O O O O O Si Si O O O O O Hf O O Hf Hf O O O Hf Hf O Hf O Hf O O Hf O O O O O O O O O O Hf Hf O Hf O Hf Hf Hf O O Hf O O O O O O O O Hf O O O O O O Hf O O Hf O Hf Hf O Hf O Hf Hf Hf O O O O O O O Ti O O Ga O Ti O O O Ti O Ga O Ti Ti Ti O O O", "tags": "01100000110010110111111101010010011001101110101111100110110000110000011012222112121222122211122222122121112111112111221112112121122211112221212211111111111111111111111", "positions_angstrom": [[5.218, 5.362, 8.134], [1.318, 6.478, 11.783], [8.151, 3.672, 9.561], [4.324, 3.213, 6.245], [1.137, 1.319, 6.061], [6.629, 0.207, 6.264], [0.399, 10.289, 8.215], [4.559, 6.758, 7.575], [1.734, 5.451, 9.324], [0.133, 7.982, 14.263], [2.836, 3.386, 5.603], [2.194, 7.564, 6.791], [0.916, 8.08, 9.925], [7.838, 1.337, 8.381], [1.628, 3.789, 9.285], [9.77, 5.925, 10.14], [4.456, 1.588, 6.374], [9.037, 9.231, 9.855], [6.096, 4.503, 11.941], [8.805, 4.794, 16.462], [5.355, 5.554, 9.71], [4.207, 10.022, 9.548], [3.287, 0.656, 10.224], [5.887, 2.888, 12.08], [0.028, 6.51, 5.643], [1.936, 1.535, 12.357], [10.154, 7.907, 7.796], [0.817, 6.487, 10.262], [5.563, 3.87, 5.369], [4.366, 4.037, 7.668], [0.461, 9.354, 13.492], [4.326, 9.26, 6.422], [7.028, 4.199, 6.071], [9.433, 4.614, 9.215], [7.888, 6.133, 16.575], [3.38, 8.829, 8.787], [7.637, 2.713, 6.279], [5.098, 9.346, 10.69], [2.093, 9.426, 13.261], [1.472, 2.885, 6.34], [3.741, 5.529, 11.8], [8.784, 1.107, 10.824], [5.908, 8.784, 11.949], [0.607, 7.782, 6.473], [2.465, 5.863, 12.734], [0.201, 0.11, 6.594], [8.779, 10.027, 11.25], [4.362, 2.365, 12.059], [0.384, 0.22, 14.435], [9.217, 4.536, 18.03], [7.394, 9.475, 11.914], [1.792, 2.91, 7.931], [9.182, 0.542, 6.282], [5.266, 5.735, 11.32], [7.861, 2.067, 9.852], [9.522, 5.233, 7.692], [6.512, 2.151, 10.759], [2.605, 3.182, 10.38], [10.381, 8.952, 9.028], [7.81, 1.194, 6.779], [5.103, 0.162, 6.815], [3.623, 8.076, 7.362], [0.07, 3.524, 9.6], [5.212, 9.312, 13.349], [5.194, 0.178, 8.423], [0.514, 9.245, 5.758], [6.644, 5.122, 7.366], [0.252, 3.848, 5.867], [9.777, 5.136, 6.105], [3.036, 1.895, 11.263], [1.706, 4.564, 13.385], [8.309, 4.967, 5.383], [10.104, 7.954, 17.105], [5.506, 8.393, 21.806], [5.507, 5.674, 21.622], [2.009, 6.929, 23.203], [2.008, 5.675, 21.622], [7.362, 1.748, 19.567], [1.946, 6.898, 19.728], [5.504, 1.673, 23.195], [7.556, 9.665, 19.841], [3.754, 0.38, 23.56], [7.176, 8.835, 17.139], [7.255, 9.511, 22.092], [0.256, 4.266, 22.109], [2.003, 3.148, 21.813], [3.742, 8.189, 17.653], [7.253, 2.821, 23.629], [9.003, 1.673, 23.198], [9.006, 3.152, 21.817], [2.714, 3.488, 17.628], [3.975, 4.952, 16.807], [3.987, 7.036, 19.888], [7.255, 8.075, 23.626], [1.999, 0.425, 21.608], [9.01, 5.68, 21.628], [9.003, 0.426, 21.609], [2.008, 8.395, 21.805], [0.438, 4.384, 20.003], [0.254, 2.82, 23.631], [5.504, 0.422, 21.608], [5.054, 1.671, 18.368], [3.756, 4.263, 22.102], [3.792, 1.58, 16.649], [10.315, 6.906, 19.502], [5.818, 6.173, 19.476], [3.757, 8.077, 23.624], [1.922, 2.945, 19.336], [6.535, 9.751, 15.011], [9.706, 0.931, 15.972], [7.73, 6.866, 19.271], [2.472, 6.342, 17.944], [5.507, 6.927, 23.204], [4.82, 9.477, 18.637], [5.136, 6.718, 17.559], [2.604, 1.143, 18.576], [7.253, 0.379, 23.564], [3.759, 5.632, 23.577], [8.685, 0.336, 17.828], [8.184, 0.264, 14.925], [10.007, 9.645, 12.228], [3.757, 9.512, 22.088], [7.171, 4.485, 20.071], [3.393, 0.14, 15.18], [7.257, 5.632, 23.582], [0.71, 0.043, 17.059], [9.007, 8.398, 21.814], [10.22, 9.648, 19.75], [8.794, 8.451, 18.498], [5.506, 3.148, 21.81], [0.264, 5.633, 23.585], [2.003, 1.673, 23.196], [2.401, 8.292, 16.034], [5.69, 2.984, 19.619], [6.402, 0.064, 18.236], [3.704, 3.584, 20.133], [0.258, 9.514, 22.09], [0.251, 0.379, 23.565], [9.009, 6.93, 23.21], [0.764, 7.048, 15.87], [7.256, 4.266, 22.107], [10.18, 5.251, 15.659], [3.754, 2.821, 23.626], [0.261, 8.076, 23.624], [2.128, 8.78, 18.962], [10.38, 2.718, 15.654], [2.395, 2.444, 15.175], [7.872, 3.614, 15.889], [1.189, 10.448, 18.705], [6.456, 2.589, 13.562], [3.038, 7.005, 13.768], [2.143, 0.93, 14.038], [4.783, 3.191, 16.026], [8.983, 0.834, 19.645], [0.179, 1.646, 19.41], [4.862, 8.431, 15.785], [5.515, 5.44, 15.322], [1.256, 3.903, 15.052], [5.884, 7.16, 11.808], [6.284, 3.676, 15.012], [2.253, 5.314, 15.743], [9.231, 5.444, 19.582], [6.446, 6.999, 15.94], [3.443, 8.676, 14.463], [5.688, 0.537, 16.333], [5.321, 4.521, 18.407], [7.156, 7.881, 14.598]]}, "structure_after_r2SCAN": {"cell_angstrom": [10.5, 10.5, 29.0], "elements": "Si O O Si O O O O O O O O O O Si O O O O Si O Si O Si O O O Si O O Si O Si Si O O O O O Si O O Si Si Si Si Si O O O O O O Si Si O O O Si Si Si Si O O O O O O Si Si O O O O O Hf O O Hf Hf O O O Hf Hf O Hf O Hf O O Hf O O O O O O O O O O Hf Hf O Hf O Hf Hf Hf O O Hf O O O O O O O O Hf O O O O O O Hf O O Hf O Hf Hf O Hf O Hf Hf Hf O O O O O O O Ti O O Ga O Ti O O O Ti O Ga O Ti Ti Ti O O O", "tags": "01100000110010110111111101010010011001101110101111100110110000110000011012222112121222122211122222122121112111112111221112112121122211112221212211111111111111111111111", "positions_angstrom": [[5.218, 5.362, 8.134], [1.299, 6.384, 11.762], [8.159, 3.671, 9.569], [4.324, 3.213, 6.245], [1.137, 1.319, 6.061], [6.629, 0.207, 6.264], [0.399, 10.289, 8.215], [4.559, 6.758, 7.575], [1.729, 5.458, 9.294], [0.207, 7.968, 14.175], [2.836, 3.386, 5.603], [2.194, 7.564, 6.791], [0.902, 8.073, 9.941], [7.838, 1.337, 8.381], [1.634, 3.796, 9.275], [9.755, 5.927, 10.13], [4.456, 1.588, 6.374], [9.028, 9.244, 9.838], [6.089, 4.454, 11.957], [9.128, 4.558, 16.24], [5.388, 5.508, 9.704], [4.226, 10.008, 9.54], [3.313, 0.639, 10.223], [5.906, 2.83, 12.018], [0.028, 6.51, 5.643], [1.948, 1.518, 12.311], [10.154, 7.907, 7.796], [0.802, 6.472, 10.241], [5.563, 3.87, 5.369], [4.366, 4.037, 7.668], [0.585, 9.31, 13.382], [4.326, 9.26, 6.422], [7.028, 4.199, 6.071], [9.434, 4.612, 9.209], [8.161, 5.869, 16.366], [3.38, 8.829, 8.787], [7.637, 2.713, 6.279], [5.154, 9.321, 10.657], [2.225, 9.347, 13.158], [1.472, 2.885, 6.34], [3.805, 5.655, 11.784], [8.775, 1.125, 10.833], [5.989, 8.731, 11.879], [0.607, 7.782, 6.473], [2.481, 5.794, 12.678], [0.201, 0.11, 6.594], [8.821, 10.043, 11.236], [4.373, 2.332, 12.064], [0.547, 0.169, 14.339], [9.582, 4.351, 17.805], [7.455, 9.47, 11.944], [1.792, 2.91, 7.931], [9.182, 0.542, 6.282], [5.335, 5.714, 11.299], [7.861, 2.068, 9.831], [9.522, 5.233, 7.692], [6.468, 2.132, 10.66], [2.635, 3.197, 10.36], [10.381, 8.952, 9.028], [7.81, 1.194, 6.779], [5.103, 0.162, 6.815], [3.623, 8.076, 7.362], [0.08, 3.531, 9.61], [5.298, 9.162, 13.307], [5.194, 0.178, 8.423], [0.514, 9.245, 5.758], [6.644, 5.122, 7.366], [0.252, 3.848, 5.867], [9.777, 5.136, 6.105], [3.053, 1.896, 11.227], [1.874, 4.412, 13.286], [8.309, 4.967, 5.383], [10.425, 7.506, 16.98], [5.882, 8.014, 21.663], [5.883, 5.295, 21.479], [2.385, 6.55, 23.06], [2.384, 5.296, 21.479], [7.66, 1.422, 19.508], [2.35, 6.586, 19.635], [5.88, 1.294, 23.052], [7.882, 9.341, 19.699], [4.13, 0.001, 23.417], [7.458, 8.588, 16.979], [7.631, 9.132, 21.949], [0.632, 3.887, 21.966], [2.379, 2.769, 21.67], [4.079, 7.934, 17.566], [7.628, 2.441, 23.486], [9.378, 1.294, 23.055], [9.381, 2.772, 21.674], [3.058, 3.202, 17.546], [4.273, 4.713, 16.732], [4.385, 6.775, 19.852], [7.63, 7.696, 23.482], [2.375, 0.046, 21.465], [9.385, 5.3, 21.485], [9.378, 0.047, 21.466], [2.383, 8.016, 21.662], [0.767, 3.966, 19.859], [0.629, 2.441, 23.488], [5.88, 0.043, 21.465], [5.36, 1.395, 18.258], [4.131, 3.884, 21.959], [4.074, 1.349, 16.537], [10.752, 6.541, 19.44], [6.193, 5.903, 19.358], [4.133, 7.698, 23.481], [2.261, 2.566, 19.2], [6.773, 9.538, 14.86], [9.89, 0.793, 15.891], [8.117, 6.57, 19.128], [2.964, 6.038, 17.888], [5.882, 6.548, 23.061], [5.134, 9.193, 18.605], [5.519, 6.495, 17.467], [2.872, 0.797, 18.297], [7.628, -0.0, 23.422], [4.135, 5.253, 23.434], [8.901, 0.106, 17.697], [8.374, 0.123, 14.831], [10.09, 9.655, 12.16], [4.132, 9.132, 21.945], [7.549, 4.164, 19.92], [3.549, -0.083, 15.081], [7.632, 5.253, 23.439], [0.815, -0.311, 16.902], [9.382, 8.019, 21.671], [10.485, 9.294, 19.518], [9.082, 8.14, 18.268], [5.882, 2.768, 21.667], [0.64, 5.253, 23.442], [2.378, 1.294, 23.053], [2.615, 8.128, 16.046], [6.028, 2.71, 19.477], [6.678, -0.211, 18.14], [4.051, 3.193, 20.008], [0.633, 9.134, 21.947], [0.627, -0.001, 23.422], [9.384, 6.551, 23.067], [1.047, 6.842, 15.55], [7.631, 3.886, 21.964], [10.425, 5.068, 15.356], [4.129, 2.442, 23.482], [0.636, 7.697, 23.481], [2.446, 8.462, 18.859], [10.676, 2.567, 15.77], [2.681, 2.246, 15.065], [8.166, 3.372, 15.697], [1.445, 10.083, 18.493], [6.598, 2.437, 13.42], [2.83, 6.88, 13.856], [2.328, 0.782, 13.909], [5.103, 2.952, 15.957], [9.279, 0.492, 19.517], [0.512, 1.255, 19.286], [5.062, 8.177, 15.668], [5.74, 5.226, 15.2], [1.515, 3.691, 14.951], [6.038, 7.116, 11.717], [6.535, 3.486, 14.892], [2.494, 5.034, 15.705], [9.642, 5.124, 19.426], [6.715, 6.763, 15.8], [3.58, 8.569, 14.466], [5.878, 0.226, 16.232], [5.618, 4.277, 18.319], [7.356, 7.674, 14.44]]}, "run_times": ["melt and quench of 2 cells with the learned potential PET-MAD, 64 runs (167 atoms): 2,525 to 5,817 s each on 4 vCPUs (AMD EPYC, Intel Xeon).", "r²SCAN relaxation, 128 runs (167 atoms): 104 to 1,191 s each on 16 vCPUs (AMD EPYC, Intel Xeon).", "HSE06 single point, 4 runs (167 atoms): 773 to 1,158 s each on 16 vCPUs (Intel Xeon)."]}